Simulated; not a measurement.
{"formula": "C10H18AuClCuN4O4", "space_group": "C222_1", "property": "effective masses", "method": {"name": "r²SCAN+rVV10 without spin–orbit coupling or phonons, as the bare bands' conductivity masses, averaged over each edge's carriers at 300 K", "program": "The DFT code and BoltzTraP2 26.3.1"}, "notes": ["The layers lie in the ac plane.", "A carrier's mass is the harmonic mean over directions.", "The distance to the next band is the least at one k-point, among the states within 0.1 eV of the edge.", "The moments are held in their order, which a real crystal may have lost at 300 K. Another order, even of nearly the same energy, can halve or double a heavy mass.", "Values are capped at 50 mₑ. A heavier mass is only rough, and the interpolation's noise can make it far too light.", "Coordinates of k are in the reciprocal axes of the conventional cell.", "The remaining notes are on the crystal's structure and ground state.", "Without a U, the gap in r²SCAN+rVV10 of a compound with moments on an open d shell can be several times too narrow.", "r²SCAN+rVV10 can choose the wrong magnetic order, or give one to a crystal that really has none."], "caution": "Some of these results are doubtful; see the notes after them.", "values": {"electron_mass_mₑ": "over 50", "electron_masses_by_direction_mₑ": {"along b": "over 50", "along c": "over 50", "along a": "over 50"}, "electron_mass_within_layers_mₑ": "over 50", "electron_density_of_states_mass_mₑ": 21, "effective_density_of_conduction_states_at_300_K_per_cm3": 2.4e+21, "conduction_bottom_at": "zone-boundary point k = (0, 0, 0.5)", "distance_to_the_next_conduction_band_of_its_spin_eV": 1.6, "hole_mass_mₑ": "over 50", "hole_masses_by_direction_mₑ": {"along b": "over 50", "along c": "over 50", "along a": "over 50"}, "hole_mass_within_layers_mₑ": "over 50", "hole_density_of_states_mass_mₑ": 21, "effective_density_of_valence_states_at_300_K_per_cm3": 2.4e+21, "valence_top_at": "zone-boundary point k = (0.5, 0.5, 0)", "distance_to_the_next_valence_band_of_its_spin_eV": 0.41}, "structure": {"cell": {"a": 7.033, "b": 17.453, "c": 12.605}, "sites": [["N", "8c", 0.0143, 0.1468, 0.1415], ["N", "8c", 0.0188, 0.3125, 0.1417], ["H", "8c", 0.0372, 0.2447, 0.4926], ["H", "8c", 0.0389, 0.3442, 0.5182], ["H", "8c", 0.0436, 0.4557, 0.4452], ["H", "8c", 0.01, 0.4205, 0.8482], ["H", "8c", 0.1625, 0.3153, 0.1294], ["H", "8c", 0.1754, 0.4553, 0.1233], ["H", "8c", 0.1947, 0.4683, 0.6966], ["H", "8c", 0.1961, 0.3832, 0.3011], ["H", "8c", 0.2305, 0.3014, 0.4479], ["Cu", "4b", 0, 0.2262, 0.25], ["Au", "4a", 0.0119, 0, 0], ["C", "8c", 0.0123, 0.0928, 0.0882], ["C", "8c", 0.0202, 0.4563, 0.1338], ["C", "8c", 0.0392, 0.4716, 0.6938], ["C", "8c", 0.0403, 0.3846, 0.3059], ["C", "8c", 0.0774, 0.3001, 0.4607], ["O", "8c", 0.0567, 0.1758, 0.6617], ["O", "8c", 0.1576, 0.2725, 0.7819], ["Cl", "4b", 0, 0.7757, 0.25]], "relaxed_in": "r²SCAN+rVV10", "starting_structure": "a measured one from the Crystallography Open Database"}, "ground_state": {"method": "r²SCAN+rVV10", "program": "dft", "energy_above_hull_meV_per_atom": 423, "magnetic_order": "antiferromagnetic", "kind_of_order_is_decided_in_this_method": false}, "notes_on_the_results": {"notes": ["Electrons, whose edge lies at the zone-boundary point k = (0, 0, 0.5): 5200 mₑ along b, 7400 along c and 28000 along a, with a harmonic mean of 8200. Within the layers the mass runs from 7400 mₑ along c to 28000 along a, with a harmonic mean of 12000. Their density-of-states mass, with all bands and valleys, is 20.7 mₑ. At the edge's own wavevector, the next band of its spin lies 1.85 eV higher. Among the states within 0.1 eV of the edge, that vertical distance falls to about 1.60 eV.", "The valence band comes within 0.02 eV of its top at the zone-boundary point k = (0, 0, 0.5) too.", "Holes, whose edge lies at the zone-boundary point k = (0.5, 0.5, 0): 2500 mₑ along b, 5100 along c and 8400 along a, with a harmonic mean of 4200. Within the layers the mass runs from 5100 mₑ along c to 8400 along a, with a harmonic mean of 6300. Their band comes within 0.02 eV of that edge at the zone-boundary point k = (0, 0, 0.5), where the gap counts as direct. Their density-of-states mass, with all bands and valleys, is 20.9 mₑ. At the edge's own wavevector, the next band of its spin lies 0.41 eV lower. Among the states within 0.1 eV of the edge, that vertical distance is no smaller.", "The gap of these bands, 1.81 eV, is well under HSE06's, 3.96, but HSE06 can overstate the gaps of such compounds, so either may be the nearer.", "The interpolation failed our checks on a uniform k-mesh of 72 points, so these masses are from one of 240, with any finer points near the band edges.", "The remaining notes are on the crystal's structure and ground state.", "The magnetic order is undecided, since the lowest states are too close to rank with confidence. The spins lie 7.0 Å or more apart and hardly couple, so they would be paramagnetic at all but the lowest temperatures.", "The gap depends on the order: in r²SCAN+rVV10 and on the same k-points, another state, with a net moment of 1.0 μB per formula unit, has a gap that is 0.09 eV narrower."], "on_the_method": {"known_error": "We have no test on magnets or on bands as narrow as its electrons' and holes', whose masses depend strongly on the functional, and whose real carriers often hop as small polarons."}}, "run_times": {"this_property": ["r²SCAN+rVV10 single point with band energies, 9 runs (78 atoms, 72 k-points, spin-polarised): from 86 s (bands at 1 k-point) to 15 min (bands at 320 k-points) on 16 vCPUs (AMD EPYC), summing to 69 min.", "BoltzTraP2, band interpolation and Boltzmann transport, 2 runs (78 atoms, 6 bands): 3 s (24 irreducible k-points) and 3 s (74 irreducible k-points) on 4 vCPUs (AMD EPYC).", "Together these used 18 vCPU-hours."]}}